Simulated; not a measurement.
{"formula": "Ag2PO3F", "space_group": "C2/c", "property": "orbital make-up of the electronic states", "method": {"name": "r²SCAN, with Löwdin's projections of the states", "program": "our DFT code", "known_error": "In our tests on 61 crystals, our DFT code and VASP agreed within 0.05 eV on a centre and 1 point on a share nine times in ten, but another choice of orbitals often changes a share by 10 to 60% of itself, and typically moves a centre by 0.1 eV, or by 0.3 for an early metal's d and 0.7 for a metal's p."}, "notes": ["Our DFT code projects the states on free atoms' orbitals, made orthogonal by Löwdin's method, and our own script averages over energy, so counts and shares are approximate.", "A shell's centre is the mean energy of the middle 80% of its filled states, over all its element's atoms, and its marks are the means around their 10% and 90% points. Its count includes its share of the bonds, so a formally empty shell has one too.", "What a shell has below the lowest energy that is counted, as in the 2s bands of N, O and F, is left out, so its count can be short.", "Energies are from the valence-band top, and states are counted down to −12 eV. A shell may have gaps between its marks, so its centre is a mean and needn't be a level. Weight in a distant band can pull a mark far out, and the centre too.", "The shares of the highest filled and the lowest empty state are means over any states that are degenerate with them. Those within 0.3 eV can differ, since a flatter band nearby can outweigh that state.", "The remaining notes are on the crystal's structure and ground state.", "r²SCAN puts Cu's and Ag's filled d levels too high, so such a compound's gap is typically 0.8 to 1.5 eV too narrow, and can close."], "caution": "Some of these results are doubtful; see the notes after them.", "values": {"filled_shells": {"Ag 4d": {"electrons_per_atom": 9.9, "centre_eV": -1.72, "lower_mark_eV": -3.5, "upper_mark_eV": -0.8}, "P 3p": {"electrons_per_atom": 1.1, "centre_eV": -6.31, "lower_mark_eV": -8.2, "upper_mark_eV": -2.8}, "O 2p": {"electrons_per_atom": 5.0, "centre_eV": -4.03, "lower_mark_eV": -7.0, "upper_mark_eV": -1.1}, "F 2p": {"electrons_per_atom": 5.5, "centre_eV": -6.54, "lower_mark_eV": -9.7, "upper_mark_eV": -4.2}}, "shares_within_0.3_eV_of_the_valence_band_top_percent": {"Ag 4d": 63, "O 2p": 33, "P 3p": 1, "the rest": 3}, "shares_within_0.3_eV_of_the_conduction_band_bottom_percent": {"O 2p": 5, "Ag 4d": 4, "F 2p": 1, "the rest": 90}, "shares_of_the_highest_filled_state_percent": {"Ag 4d": 65, "O 2p": 32, "the rest": 2}, "shares_of_the_lowest_empty_state_percent": {"Ag 4d": 5, "O 2p": 3, "the rest": 92}}, "structure": {"cell": {"a": 9.35, "b": 5.446, "c": 14.825, "beta": 84.83}, "sites": [["Ag", "4a", 0, 0, 0], ["Ag", "4e", 0, 0.0336, 0.25], ["Ag", "8f", 0.1255, 0.4466, 0.6768], ["P", "8f", 0.1947, 0.4506, 0.883], ["O", "8f", 0.0802, 0.2547, 0.8751], ["O", "8f", 0.1539, 0.1491, 0.1146], ["O", "8f", 0.1839, 0.3364, 0.3176], ["F", "8f", 0.1571, 0.4339, 0.4805]], "relaxed_in": "r²SCAN", "starting_structure": "a measured one from the Crystallography Open Database"}, "ground_state": {"method": "r²SCAN", "program": "our DFT code", "energy_above_hull_meV_per_atom": 4, "magnetic_order": "none"}, "notes_on_the_results": {"notes": ["The rest of the states lies in shells that aren't named, such as most elements' outer s, or in no orbital, as between the atoms. At the conduction-band bottom it is so large that the named shells are a poor description. Most metals' empty p shells aren't projected on, so their neighbours' counts and shares take in part of that weight."]}, "run_times": {"this_property": ["Our DFT code, r²SCAN single point with density of states (28 atoms, 108 k-points, 576-point k-mesh for the density of states): 61 s on 16 vCPUs (AMD EPYC)."]}}